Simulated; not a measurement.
{"step": "WBr3* → WBr2* + Br*", "face": "W(110)", "about": "Part of a network of reactions for the thermal atomic layer deposition of W on itself. The slab was cut from the crystal at rev-vdW-DF2's lattice (a = 3.172 Å), and is 6.7 Å thick, with its lowest 50% of atoms held. In rev-vdW-DF2's tests of this slab with Cl, CO and an adatom, a finer k-mesh than the energies' moved an energy of adsorption by up to 0.04 eV (2.1%), a wider cell (where the site was the same) by 0.010 eV (0.5%), and more held layers by 0.02 eV (0.8%), where the percentages are of those energies' mean size.", "method": "Plane-wave PAW DFT in our DFT code. rev-vdW-DF2 made the structures and vibrations, from starts that learned potentials proposed, and r²SCAN+rVV10, optB88-vdW and RPBE are single points on those structures. optB88-vdW is close kin to rev-vdW-DF2, so their agreement shows little, and RPBE has no dispersion, so it binds large fragments too weakly. A star marks what is adsorbed. Each fragment is alone in its cell on a clean face, where a film that grows is crowded and rough. Energies are electronic, with no zero-point energy unless they say so. The slab is W64, with its lowest 32 atoms held, in a cell of 1.14 nm² by 22.5 Å, with a dipole correction. Its k-mesh is 3×3 for structures and 3×3 for energies, which are extrapolated from a Gaussian smearing of 0.2 eV. Each energy had a search for lower electronic states. rev-vdW-DF2's also tested for a magnet, and the other methods have spin only where it found one. Wavenumbers are with the slab held still, so by the reduced mass the stretch of a bond to one of its atoms is too low, by up to about half where that atom is much the lighter. Reactants and products are each at their lowest found, and apart, from runs that aren't among those timed here. Atoms count as bonded within 1.22 times the sum of their covalent radii plus 0.1 Å, and hollows of different stacking aren't told apart.", "search": "The learned potential PET-MAD began 18 scans and 40 guesses with the bonds half made, and refined the lowest, which it also tried at 24 other places. Another learned potential climbed from 32 copies of the lowest tops. DFT tried 2 of the lowest paths, and a lower one may exist. Moves between sites and conformers are taken to be faster than the step. One calculator jumped between all these structures, which is the likely cause of any warning on its trajectory's energy.", "known_errors": ["Against 15 barriers of small molecules on Ru, Rh, Ir and NiAl, derived from measurements (three are those of functionals that match molecular beams, one of them RPBE), the mean absolute error was 0.41 eV (46% of the mean size) in rev-vdW-DF2, 0.50 (55%) in r²SCAN+rVV10, 0.35 (39%) in optB88-vdW and 0.16 (18%) in RPBE. On average rev-vdW-DF2 put the 7 from the gas 0.56 eV (77%) too low, the 5 splittings on the surface 0.29 eV (31%) too low and the 3 recombinations 0.28 eV (22%) too high. In rev-vdW-DF2, 29 differences between them of over 0.2 eV (0.87 on average) were 58% off, and 86% had the right sign. So rev-vdW-DF2 missed our pass mark (0.2 eV and 25%, with differences under 50% off and 85% right in sign). RPBE met it. Trends between faces are barely tested. No measured case had a halogen, a precursor or a large ligand, or was on Mo or a silicide.", "In all 26 whole reactions that were checked against tabulated enthalpies (of metal halides, carbonyls and RuO₄), all four methods put the way from the gaseous precursor to the film too far uphill, by a mean 1.6 to 1.9 eV a molecule (47% to 57% of the mean size). Their spread doesn't show this error, and how it's shared among the steps is unknown.", "A random 162 steps were searched again on PET-MAD alone, about three times as hard and from another seed. In rev-vdW-DF2 its top was over 0.1 eV lower (about 14% of a typical barrier) in 24, and that much higher in 11. Only 10 of the lower ones were converged saddles that lead to the products, and those were at most 0.5 eV lower.", "As a test of the program alone, VASP made r²SCAN+rVV10 single points on the same structures for 1099 steps of smaller fragments without spin. Its barriers differed from our DFT code's by a mean 0.004 eV (0.6% of their mean size), and by at most 0.03."], "outcome": "On the lowest proposed path DFT found no saddle, and its start relaxed straight to the products. The top is no stationary point: DFT relaxed it with its reacting coordinates held where PET-MAD's path was highest, and with springs on any other bond within the adsorbate that was about to part.", "rates": {"about": "By transition-state theory, at kT/h over the highest in free energy of the top and the two sides, with no tunnelling, diffusion or count of equivalent paths. Where two fragments meet, a constant is per site, and is to be multiplied by both coverages. The adsorbate's atoms vibrate harmonically on a rigid slab, with imaginary modes and those under 50 cm⁻¹ raised to that, which understates the entropy of what is loosely bound.", "°C": [200, 300, 400], "backward": {"rev-vdW-DF2_zero_point_change_to_the_top_eV": -0.02, "rev-vdW-DF2_prefactor_over_the_top_at_300_°C_per_s": "6.5e+12", "log10_rate_constant_per_s": {"rev-vdW-DF2": [-0.6, 1.8, 3.5], "r²SCAN+rVV10": [-0.2, 2.1, 3.7], "optB88-vdW": [-0.9, 1.5, 3.2], "RPBE": [-2.8, 0.0, 1.9], "range": [2.6, 2.1, 1.8], "range_without_RPBE": [0.7, 0.6, 0.5]}}}, "in_rev-vdW-DF2": {"apart": {"WBr2*": "W to 4 W; Br to 1 W (×2)", "Br*": "Br to 3 W"}, "along_the_path": {"top": {"eV_against_the_top_on_the_structures_mesh": 0.0, "parting_W1–Br2_Å": 3.69, "bonded": "W to 4 W; Br to 3 W; Br to 2 W (×2)"}, "after": {"eV_against_the_top_on_the_structures_mesh": -1.26, "parting_W1–Br2_Å": 4.1, "bonded": "W to 4 W; Br to 3 W (×3)"}}, "at_the_top": {"bonds_to_the_slab_Å": {"W1–W(s)": [2.53, 2.6, 2.61, 3.37], "Br2–W(s)": [2.69, 2.69, 2.91], "Br3–W(s)": [2.83, 2.83], "Br4–W(s)": [2.83, 2.84]}, "own_bonds_Å": {"W1–Br3": 2.62, "W1–Br4": 2.62}, "bader_charge_e": -1.2, "bader_charges_e": {"W1": 0.26, "Br2": -0.48, "Br3": -0.49, "Br4": -0.49}, "work_function_eV": {"clean": 5.02, "with_it": 4.33}, "d_band_centre_of_the_bonded_atoms_when_clean_eV": 0.0, "largest_move_of_a_slab_atom_Å": 0.11, "wavenumbers_cm-1": "55i 47 59 60 63 77 83 94 141 146 169 179", "structure_Å": "W1 0.00 0.00 1.95; Br2 -3.01 2.12 2.14; Br3 -1.79 -1.84 2.49; Br4 1.13 2.30 2.49; W(s) -0.43 -1.70 0.02; W(s) -1.36 0.96 0.05; W(s) 2.29 -1.62 0.09; W(s) 1.46 0.97 0.02; W(s) -2.25 3.57 0.01; W(s) -4.12 0.92 0.01; W(s) -3.20 -1.65 0.04; W(s) 0.48 3.56 0.04"}}, "notes": ["WBr3* has no energy, as it relaxed to WBr2* + Br*.", "Past the top further bonds part, to give W* + 3 Br*, so the path doesn't end at the equation's products, and any backward rate follows only from detailed balance."], "run_times": ["a search for a fragment's poses with the learned potential PET-MAD (68 atoms): 272 s on 16 vCPUs (AMD EPYC).", "a search for a step's saddles with the learned potential PET-MAD (68 atoms): 713 s on 16 vCPUs (AMD EPYC).", "rev-vdW-DF2 search for a saddle and its ends in our DFT code, with the learned potential PET-MAD choosing the steps, 2 runs (68 atoms): 429 to 2,235 s each on 16 vCPUs (AMD EPYC, Intel Xeon).", "rev-vdW-DF2 relaxation of a slab in our DFT code (64 atoms): 78 s on 16 vCPUs (Intel Xeon).", "rev-vdW-DF2 single point on a slab in our DFT code, with a search for lower electronic states, 3 runs (64 to 68 atoms): 35 to 419 s each on 16 vCPUs (AMD EPYC).", "r²SCAN+rVV10 single point on a slab in our DFT code, with a search for lower electronic states, 2 runs (64 to 68 atoms): 117 to 196 s each on 16 vCPUs (AMD EPYC, Intel Xeon).", "optB88-vdW single point on a slab in our DFT code, with a search for lower electronic states, 2 runs (64 to 68 atoms): 75 to 88 s each on 16 vCPUs (AMD EPYC, Intel Xeon).", "RPBE single point on a slab in our DFT code, with a search for lower electronic states, 2 runs (64 to 68 atoms): 32 to 36 s each on 16 vCPUs (AMD EPYC).", "searches for saddles and their ends with a learned potential, and not DFT (68 atoms): 19 s on one shared H100.", "rev-vdW-DF2 force constants of an adsorbate by finite differences in our DFT code (68 atoms): 619 s on 16 vCPUs (AMD EPYC)."]}